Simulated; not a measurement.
{"material": "amorphous SiO₂/largely crystalline HfO₂ with an oxide layer of 75% Y and 25% Mo", "family": "dipole layers between amorphous silica and largely crystalline hafnia", "design": {"dopant": "Y", "codopant": "Mo", "share": 25}, "added_cations_1e14_per_cm2": {"Mo": 1.81, "Y": 5.44}, "method": "Learned potentials made this structure. NEP89 quenched the two films, and PET-MAD relaxed them, and then, with every mass set to 25 u, melted the middle of the stack at 5000 K, held it at 3200 K for 4.5 ps, cooled it to 1400 K in 9 ps and then to 100 K, and relaxed it. r²SCAN at 500 eV (PAW, Γ point, dipole correction) then relaxed it for up to 12 steps, towards 0.12 eV/Å. Atoms tagged 0 stayed where the potentials put them, and those tagged 2 moved as one body. The undoped stacks' and crystalline oxides' values were calculated beforehand in the DFT code, with the same PAW files. A threshold shift is the vacuum step of a blank, which is the same stack with a layer of HfO₂, less this stack's.", "check_against_measurements": "This method missed its check: for six elements, differences between mean shifts were 0.32 V off, where 0.25 was allowed and predicting no change gives 0.44. That supports a large change's direction, and not its size. The other quantities are unchecked. No measured shift was compared for Mo. Measured with Y alone, in other stacks: −0.14 V for 0.1 nm of its oxide, and −0.22 V for 0.7 nm (Zheng et al., IEEE Transactions on Electron Devices, 2022).", "limits": "There is no silicon channel, gate metal or fixed charge, and the layer was put at the interface by hand. The potentials have no explicit long-range electrostatics. PET-MAD's energies favour large dipoles more than r²SCAN's do, so it probably exaggerates differences between layers. The slab's free faces can set its gap. The melt's height is fixed by an assumed volume for each oxide, which the added thickness mostly repeats.", "note": "This is one small glass. Its step scatters from glass to glass by 0.6 to 1.2 V, depending on the layer, so only the mean of many is a prediction. A state's shares are as the DFT code divides it among the atoms, and another division would give other shares.", "zero_of_the_shifts": "The blank only adds HfO₂ to HfO₂, which should shift nothing, yet its vacuum step lies 0.26 ± 0.05 V from that of the stack with no layer, for an unknown cause. So the zero of these shifts is unsure by about that much, and those from the blank were mostly more negative than the measured ones.", "threshold_shift_of_all_cells_V": {"mean": -0.419, "standard_error": 0.08, "cells": 128, "mean_from_the_stack_with_no_layer": -0.154}, "r2SCAN": {"vacuum_step_hafnia_less_silica_eV": -1.327, "slab_gap_eV": 2.388, "highest_filled_state_shares": {"O": 0.94, "Si": 0.0, "Hf": 0.03, "Mo": 0.0, "Y": 0.02}, "lowest_empty_state_shares": {"O": 0.38, "Si": 0.0, "Hf": 0.01, "Mo": 0.59, "Y": 0.02}, "threshold_shift_V": 0.329, "largest_force_left_eV_per_angstrom": 0.082, "dopants": {"Mo": {"effective_coordination_number": 4.13, "oxygen_bond_angstrom": 1.801, "share_of_its_oxygens_on_Si": 0.0, "share_of_its_oxygens_on_Hf": 0.38}, "Y": {"effective_coordination_number": 5.28, "oxygen_bond_angstrom": 2.252, "share_of_its_oxygens_on_Si": 0.32, "share_of_its_oxygens_on_Hf": 0.57}}, "Si_O_Si_bridges": 43, "oxygens_on_one_Si": 9, "O_O_bonds": 0}, "structure_from_the_learned_potentials": {"cell_angstrom": [10.5, 10.5, 30.0], "elements": "O O Si Si Si Si O Si O O O Si O O O O O O O O Si Si Si Si O O O O O O O Si O O O O O O Si O Si O O O Si Si Si Si O O Si Si Si O O O Si O O O O O O Si Si Si O O O O O O Hf O O O Hf O Hf O O Hf Hf O Hf O O O O Hf O Hf Hf O O O O O O O O O O O O O O O O Hf O O Hf Hf O Hf O O O O Hf Hf Hf O Hf Hf Hf Hf O O O O O O Hf O O O O Hf Hf O O Hf Mo O O O Y Y Y Y Y O O O O Y O O O O Mo O O O O", "tags": "01000011111001110101001001000010001001101101101111101111101100010011000011211122222122212221112211222121211111121222211212121221121122211211212111111111111111111111111", "positions_angstrom": [[1.488, 1.186, 7.055], [4.068, 1.278, 10.341], [5.208, 3.607, 6.399], [2.001, 6.512, 8.62], [0.108, 1.765, 7.75], [2.524, 10.424, 6.829], [1.118, 1.497, 11.832], [8.325, 10.218, 11.684], [3.724, 3.144, 12.006], [4.183, 0.6, 12.84], [7.684, 3.046, 14.185], [10.142, 4.735, 8.05], [2.964, 9.984, 8.348], [0.709, 7.833, 12.057], [5.051, 9.27, 9.641], [6.701, 6.86, 12.803], [0.076, 7.246, 5.256], [7.0, 7.757, 10.22], [6.92, 10.474, 6.268], [4.629, 8.854, 14.325], [5.449, 0.636, 6.602], [6.545, 5.991, 6.541], [3.532, 4.628, 11.482], [3.738, 6.014, 6.264], [5.057, 3.62, 8.016], [6.113, 2.223, 12.059], [7.717, 6.801, 5.785], [5.443, 2.107, 5.922], [2.614, 6.814, 5.432], [1.752, 9.341, 5.898], [2.271, 7.263, 10.004], [5.653, 4.68, 9.079], [9.348, 0.839, 7.24], [1.266, 7.563, 7.624], [8.142, 0.806, 12.864], [9.539, 5.99, 7.229], [3.376, 6.123, 7.849], [3.199, 8.74, 12.037], [8.287, 4.449, 10.614], [9.103, 8.836, 6.371], [3.623, 9.614, 13.344], [0.426, 1.619, 9.314], [10.342, 3.314, 7.269], [9.604, 0.054, 10.824], [7.594, 2.368, 12.756], [9.23, 7.217, 6.185], [4.597, 1.756, 11.824], [7.461, 6.799, 14.243], [4.38, 5.011, 10.171], [9.207, 4.328, 9.303], [0.584, 0.642, 10.614], [4.172, 0.146, 9.227], [1.879, 8.398, 11.134], [8.516, 3.272, 11.705], [8.558, 5.958, 11.201], [8.455, 8.652, 12.207], [7.698, 7.295, 11.586], [7.96, 9.428, 8.465], [1.483, 9.799, 10.397], [7.032, 10.348, 10.74], [6.523, 4.466, 5.973], [3.907, 4.44, 5.836], [3.986, 0.092, 6.082], [6.697, 9.239, 9.606], [1.427, 7.761, 6.007], [8.323, 10.082, 7.038], [0.338, 4.069, 14.328], [2.499, 5.468, 12.266], [5.176, 6.732, 6.074], [1.083, 5.178, 8.66], [6.45, 5.825, 8.192], [5.37, 0.556, 8.221], [7.595, 1.554, 20.657], [4.024, 8.427, 19.124], [7.521, 4.21, 22.922], [10.034, 0.613, 14.863], [5.767, 9.478, 19.281], [5.794, 8.046, 20.814], [7.522, 7.991, 24.301], [0.526, 6.744, 22.72], [4.022, 4.216, 22.932], [5.772, 5.326, 23.205], [4.02, 7.994, 24.307], [9.317, 9.053, 17.068], [5.772, 0.082, 23.214], [0.522, 4.215, 22.931], [9.271, 1.445, 24.694], [2.192, 8.1, 20.881], [2.271, 1.45, 24.701], [4.021, 2.746, 24.325], [5.772, 1.447, 24.691], [2.347, 4.543, 19.132], [0.457, 7.416, 17.135], [2.249, 5.526, 21.018], [2.272, 9.142, 24.738], [2.272, 3.894, 24.744], [6.085, 2.779, 20.378], [7.031, 5.731, 18.81], [9.268, 3.89, 24.743], [0.524, 9.469, 22.921], [4.014, 1.497, 22.738], [2.36, 2.692, 15.243], [2.27, 6.7, 24.685], [0.338, 0.514, 18.962], [7.52, 1.492, 22.736], [1.122, 3.196, 19.712], [4.203, 0.413, 18.981], [7.485, 0.417, 18.972], [3.796, 3.292, 19.769], [5.571, 4.386, 19.278], [9.242, 0.095, 21.039], [4.01, 6.745, 22.721], [9.213, 9.817, 19.019], [0.524, 7.992, 24.306], [5.774, 9.138, 24.733], [2.272, 0.088, 23.219], [7.522, 9.465, 22.915], [5.885, 8.934, 17.343], [5.758, 5.491, 21.088], [4.02, 9.469, 22.921], [9.388, 9.342, 15.099], [0.521, 2.745, 24.326], [4.179, 1.551, 20.591], [9.273, 6.695, 24.673], [0.336, 1.706, 20.595], [9.272, 5.326, 23.205], [2.271, 5.332, 23.21], [3.984, 7.075, 20.597], [5.788, 0.285, 21.097], [5.775, 3.892, 24.744], [5.477, 3.465, 17.418], [2.299, 0.675, 21.008], [5.77, 6.698, 24.672], [0.523, 1.497, 22.739], [7.522, 2.743, 24.322], [7.788, 8.297, 19.303], [9.123, 2.723, 20.595], [9.27, 9.135, 24.731], [9.28, 6.039, 20.997], [7.394, 6.732, 20.563], [9.273, 0.082, 23.214], [6.839, 5.895, 15.442], [7.52, 6.739, 22.717], [0.635, 6.82, 20.556], [1.267, 4.089, 15.898], [2.829, 3.959, 17.161], [9.31, 6.268, 16.838], [4.86, 3.474, 14.752], [3.973, 9.38, 16.274], [0.631, 6.377, 13.536], [8.594, 4.466, 15.473], [1.255, 1.312, 13.904], [7.423, 7.332, 17.168], [7.665, 8.266, 14.932], [6.755, 4.201, 10.131], [10.448, 3.633, 16.909], [0.277, 8.006, 15.046], [2.177, 9.608, 19.255], [2.031, 8.752, 17.196], [1.504, 5.89, 15.824], [2.39, 10.048, 14.317], [1.105, 6.079, 18.647], [4.266, 2.863, 16.196], [8.922, 6.07, 13.954], [4.085, 5.749, 19.046], [0.092, 8.29, 19.233], [4.365, 1.112, 16.173]]}, "structure_after_r2SCAN": {"cell_angstrom": [10.5, 10.5, 30.0], "elements": "O O Si Si Si Si O Si O O O Si O O O O O O O O Si Si Si Si O O O O O O O Si O O O O O O Si O Si O O O Si Si Si Si O O Si Si Si O O O Si O O O O O O Si Si Si O O O O O O Hf O O O Hf O Hf O O Hf Hf O Hf O O O O Hf O Hf Hf O O O O O O O O O O O O O O O O Hf O O Hf Hf O Hf O O O O Hf Hf Hf O Hf Hf Hf Hf O O O O O O Hf O O O O Hf Hf O O Hf Mo O O O Y Y Y Y Y O O O O Y O O O O Mo O O O O", "tags": "01000011111001110101001001000010001001101101101111101111101100010011000011211122222122212221112211222121211111121222211212121221121122211211212111111111111111111111111", "positions_angstrom": [[1.488, 1.186, 7.055], [4.102, 1.263, 10.36], [5.208, 3.607, 6.399], [2.001, 6.512, 8.62], [0.108, 1.765, 7.75], [2.524, 10.424, 6.829], [1.101, 1.456, 11.854], [8.377, 10.174, 11.659], [3.804, 3.134, 12.016], [4.196, 0.59, 12.858], [7.826, 2.979, 14.179], [10.142, 4.735, 8.05], [2.964, 9.984, 8.348], [0.769, 7.788, 12.081], [5.06, 9.268, 9.639], [6.802, 6.793, 12.852], [0.076, 7.246, 5.256], [6.991, 7.735, 10.241], [6.92, 10.474, 6.268], [4.746, 8.844, 14.322], [5.449, 0.636, 6.602], [6.545, 5.991, 6.541], [3.603, 4.616, 11.506], [3.738, 6.014, 6.264], [5.057, 3.62, 8.016], [6.17, 2.172, 12.102], [7.717, 6.801, 5.785], [5.443, 2.107, 5.922], [2.614, 6.814, 5.432], [1.752, 9.341, 5.898], [2.295, 7.253, 10.007], [5.653, 4.68, 9.079], [9.348, 0.839, 7.24], [1.266, 7.563, 7.624], [8.242, 0.771, 12.831], [9.539, 5.99, 7.229], [3.376, 6.123, 7.849], [3.258, 8.713, 12.058], [8.288, 4.421, 10.597], [9.103, 8.836, 6.371], [3.698, 9.581, 13.366], [0.444, 1.601, 9.314], [10.342, 3.314, 7.269], [9.638, -0.024, 10.76], [7.674, 2.321, 12.746], [9.23, 7.217, 6.185], [4.654, 1.729, 11.84], [7.614, 6.7, 14.262], [4.398, 5.016, 10.175], [9.203, 4.311, 9.287], [0.606, 0.612, 10.608], [4.172, 0.146, 9.227], [1.93, 8.378, 11.159], [8.541, 3.231, 11.665], [8.566, 5.926, 11.176], [8.498, 8.611, 12.178], [7.727, 7.263, 11.589], [7.96, 9.428, 8.465], [1.541, 9.785, 10.428], [7.059, 10.321, 10.75], [6.523, 4.466, 5.973], [3.907, 4.44, 5.836], [3.986, 0.092, 6.082], [6.705, 9.219, 9.615], [1.427, 7.761, 6.007], [8.323, 10.082, 7.038], [0.481, 4.014, 14.35], [2.614, 5.468, 12.328], [5.176, 6.732, 6.074], [1.083, 5.178, 8.66], [6.45, 5.825, 8.192], [5.37, 0.556, 8.221], [7.712, 1.357, 20.727], [4.153, 8.23, 19.219], [7.647, 4.004, 22.991], [10.15, 0.511, 14.891], [5.89, 9.277, 19.358], [5.933, 7.844, 20.886], [7.648, 7.785, 24.37], [0.652, 6.538, 22.788], [4.147, 4.01, 23.0], [5.898, 5.12, 23.274], [4.145, 7.788, 24.376], [9.455, 8.926, 17.145], [5.898, -0.124, 23.282], [0.647, 4.009, 23.0], [9.397, 1.239, 24.763], [2.318, 7.897, 20.959], [2.396, 1.244, 24.77], [4.147, 2.54, 24.394], [5.897, 1.241, 24.76], [2.468, 4.353, 19.19], [0.612, 7.274, 17.202], [2.372, 5.32, 21.079], [2.397, 8.936, 24.807], [2.397, 3.688, 24.813], [6.206, 2.582, 20.429], [7.151, 5.556, 18.858], [9.394, 3.684, 24.812], [0.65, 9.263, 22.99], [4.14, 1.29, 22.807], [2.492, 2.605, 15.254], [2.396, 6.493, 24.754], [0.465, 0.325, 19.04], [7.646, 1.286, 22.805], [1.254, 3.006, 19.795], [4.331, 0.223, 19.041], [7.609, 0.223, 19.042], [3.925, 3.084, 19.781], [5.696, 4.2, 19.335], [9.358, -0.106, 21.114], [4.135, 6.539, 22.79], [9.339, 9.633, 19.102], [0.649, 7.786, 24.375], [5.899, 8.932, 24.802], [2.397, -0.118, 23.288], [7.647, 9.259, 22.984], [5.987, 8.757, 17.402], [5.895, 5.283, 21.152], [4.146, 9.263, 22.99], [9.534, 9.236, 15.192], [0.647, 2.539, 24.395], [4.306, 1.362, 20.645], [9.398, 6.489, 24.742], [0.464, 1.514, 20.667], [9.397, 5.12, 23.274], [2.397, 5.126, 23.279], [4.114, 6.874, 20.675], [5.907, 0.083, 21.161], [5.9, 3.686, 24.813], [5.623, 3.33, 17.452], [2.428, 0.48, 21.076], [5.895, 6.492, 24.741], [0.649, 1.291, 22.808], [7.647, 2.537, 24.391], [7.922, 8.102, 19.366], [9.242, 2.518, 20.65], [9.396, 8.929, 24.8], [9.409, 5.848, 21.061], [7.525, 6.53, 20.619], [9.399, -0.124, 23.283], [7.014, 5.78, 15.462], [7.646, 6.532, 22.786], [0.764, 6.624, 20.62], [1.42, 4.008, 15.914], [2.974, 3.839, 17.207], [9.46, 6.151, 16.872], [4.985, 3.4, 14.793], [4.107, 9.288, 16.305], [0.78, 6.334, 13.576], [8.774, 4.356, 15.482], [1.345, 1.252, 13.92], [7.551, 7.172, 17.216], [7.825, 8.157, 14.971], [6.751, 4.179, 10.127], [10.599, 3.532, 16.92], [0.426, 7.909, 15.112], [2.308, 9.417, 19.342], [2.178, 8.614, 17.262], [1.696, 5.801, 15.886], [2.472, 9.981, 14.359], [1.242, 5.905, 18.705], [4.39, 2.772, 16.232], [9.071, 5.986, 13.955], [4.213, 5.556, 19.124], [0.226, 8.106, 19.305], [4.49, 1.021, 16.203]]}, "run_times": ["melt and quench of 2 cells with the learned potential PET-MAD, 64 runs (167 atoms): 3,238 to 5,527 s each on 4 vCPUs (AMD EPYC, Intel Xeon).", "r²SCAN relaxation, 128 runs (167 atoms): 131 to 953 s each on 16 vCPUs (AMD EPYC, Intel Xeon).", "HSE06 single point, 4 runs (167 atoms): 482 to 805 s each on 16 vCPUs (AMD EPYC, Intel Xeon)."]}